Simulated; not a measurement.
{"formula": "Lu4(Te4O10)(SO4)4", "space_group": "P-1", "property": "Bader charges", "method": {"name": "r²SCAN, with Bader's analysis of the density", "program": "our DFT code", "known_error": "In our tests on over 100 crystals, our DFT code's and VASP's mean charges of an element differed by 0.01 e in the median, and by about 0.3 e at most, in perchlorates, where our DFT code's match a calculation with all the electrons."}, "notes": ["Sites are numbered by element in the order of the structure's list, and are given only where an element's atoms differ by 0.05 e or more.", "A Bader charge is not an oxidation state: in a salt it's usually smaller, and in an alloy it also counts how the atoms share the space.", "Our own script averages the atoms' charges, and gives any maximum of the density on a bond between two like atoms of a non-metal or metalloid to those atoms.", "The values leave out spin–orbit coupling.", "The remaining notes are on the crystal's structure and ground state.", "The gap in r²SCAN is typically 20 to 30% too narrow, by our tests."], "structure": {"cell": {"a": 5.336, "b": 8.216, "c": 13.218, "alpha": 88.82, "beta": 87.53, "gamma": 72.7}, "sites": [["Lu", "2i", 0.0946, 0.2312, 0.3798], ["Lu", "2i", 0.2349, 0.2247, 0.8739], ["Te", "2i", 0.4473, 0.5739, 0.365], ["Te", "2i", 0.458, 0.4451, 0.1169], ["S", "2i", 0.1126, 0.0845, 0.1265], ["S", "2i", 0.2693, 0.0764, 0.6211], ["O", "2i", 0.0479, 0.1901, 0.2191], ["O", "2i", 0.1078, 0.9813, 0.8938], ["O", "2i", 0.1278, 0.5889, 0.133], ["O", "2i", 0.1479, 0.1633, 0.7151], ["O", "2i", 0.1543, 0.1973, 0.0433], ["O", "2i", 0.1545, 0.9414, 0.596], ["O", "2i", 0.2165, 0.207, 0.5389], ["O", "2i", 0.254, 0.5647, 0.5754], ["O", "2i", 0.3091, 0.4013, 0.332], ["O", "2i", 0.3547, 0.9434, 0.1401], ["O", "2i", 0.3904, 0.4055, 0.9617], ["O", "2i", 0.409, 0.4182, 0.7718], ["O", "2i", 0.4451, 0.994, 0.3682]], "relaxed_in": "r²SCAN", "starting_structure": "a measured one from the Crystallography Open Database"}, "values": {"mean_charges_e": {"Lu": 2.34, "Te": 2.43, "S": 4.14, "O": -1.37}, "charges_of_unlike_sites_e": {"O1": -1.44, "O2": -1.44, "O3": -1.25, "O4": -1.44, "O5": -1.44, "O6": -1.45, "O7": -1.44, "O8": -1.27, "O9": -1.27, "O10": -1.45, "O11": -1.24, "O12": -1.25, "O13": -1.44}, "mean_basin_volumes_Å3": {"Lu": 12.0, "Te": 19.4, "S": 3.3, "O": 15.9}}, "ground_state": {"method": "r²SCAN", "program": "our DFT code", "energy_above_hull_meV_per_atom": 0, "magnetic_order": "none"}, "run_times": {"this_property": ["Our DFT code, r²SCAN single point with Bader charges (38 atoms, 84 k-points): 67 s on 16 vCPUs (AMD EPYC)."]}}